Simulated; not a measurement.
{"formula": "Sc4Co2RuGa", "space_group": "R-3m", "property": "orbital make-up of the electronic states", "method": {"name": "r²SCAN, with Löwdin's projections of the states", "program": "our DFT code", "known_error": "In our tests on 61 crystals, our DFT code and VASP agreed within 0.05 eV on a centre and 1 point on a share nine times in ten, but another choice of orbitals often changes a share by 10 to 60% of itself, and typically moves a centre by 0.1 eV, or by 0.3 for an early metal's d and 0.7 for a metal's p."}, "notes": ["Our DFT code projects the states on free atoms' orbitals, made orthogonal by Löwdin's method, and our own script averages over energy, so counts and shares are approximate.", "A shell's centre is the mean energy of the middle 80% of its filled states, over all its element's atoms, and its marks are the means around their 10% and 90% points. Its count includes its share of the bonds, so a formally empty shell has one too.", "Energies are from the Fermi level, and states are counted down to −12 eV, or −17 for Sc 3d, Ga 4s and Ga 4p. A shell may have gaps between its marks, so its centre is a mean and needn't be a level. Weight in a distant band can pull a mark far out, and the centre too.", "Densities of states are of both spins, and are converged to about 5%, except beside narrow peaks and in dips. Those at the Fermi level are averaged over about 0.1 eV, so beside a steep edge they take in its tail.", "The rest of the states lies in shells that aren't named, such as most elements' outer s, or in no orbital, as between the atoms. Most metals' empty p shells aren't projected on, so their neighbours' counts and shares take in part of that weight.", "The d shell of Sc is wide enough to take in part of the neighbours' states, so its weight in the filled states and at the Fermi level can be too high.", "The remaining notes are on the crystal's structure and ground state.", "r²SCAN puts the magnetic metals Cr, Fe and Co too low in energy beside many of their compounds, so one that has been made can seem unstable, most of all where that element is among its competing phases.", "r²SCAN can give a metal moments that are too large, or that the real one lacks, and can choose the wrong order."], "caution": "The crystal's structure or ground state is in some doubt; see the notes after the results.", "structure": {"cell": {"a": 4.555, "c": 22.362}, "sites": [["Sc", "6c", 0, 0, 0.1201], ["Sc", "6c", 0, 0, 0.3712], ["Co", "6c", 0, 0, 0.2487], ["Ru", "3a", 0, 0, 0], ["Ga", "3b", 0, 0, 0.5]], "relaxed_in": "r²SCAN", "starting_structure": "a calculated one from the Alexandria database"}, "values": {"filled_shells": {"Sc 3d": {"electrons_per_atom": 1.9, "centre_eV": -1.79, "lower_mark_eV": -3.7, "upper_mark_eV": -0.5}, "Co 3d": {"electrons_per_atom": 7.8, "centre_eV": -1.85, "lower_mark_eV": -3.0, "upper_mark_eV": -0.9}, "Ru 4d": {"electrons_per_atom": 7.6, "centre_eV": -1.98, "lower_mark_eV": -3.1, "upper_mark_eV": -1.0}, "Ga 4s": {"electrons_per_atom": 1.3, "centre_eV": -6.55, "lower_mark_eV": -7.6, "upper_mark_eV": -3.4}, "Ga 4p": {"electrons_per_atom": 2.8, "centre_eV": -2.15, "lower_mark_eV": -4.3, "upper_mark_eV": -0.6}}, "states_at_the_fermi_level_per_eV_per_atom": 0.36, "mean_states_per_eV_per_atom_in_ranges_from_the_fermi_level": {"−1.5 to 0 eV": 1.14, "−0.3 to 0 eV": 0.37, "0 to 0.3 eV": 0.43, "0 to 1.5 eV": 0.45}, "shares_at_the_fermi_level_percent": {"Sc 3d": 46, "Co 3d": 15, "Ga 4p": 9, "Ru 4d": 6, "Ga 4s": 1, "the rest": 23}, "states_at_the_fermi_level_per_eV_per_atom_of_its_element": {"Sc 3d": 0.34, "Co 3d": 0.22, "Ru 4d": 0.17, "Ga 4s": 0.017, "Ga 4p": 0.27}}, "ground_state": {"method": "r²SCAN", "program": "our DFT code", "energy_above_hull_meV_per_atom": 14, "magnetic_order": "antiferromagnetic"}, "notes_on_the_results": {"notes": ["Within 1.5 eV of the Fermi level the density of states, per eV and atom and averaged over about 0.1 eV, is highest (2.07) at −1.15 eV. It stays above half of that from −2.48 to −0.73 eV, which reaches beyond those 1.5 eV. Within 1.5 eV of the Fermi level it is lowest (0.33) at +1.40 eV.", "The remaining notes are on the crystal's structure and ground state.", "In its magnetic order, a distortion shifts atoms by up to 0.02 Å, which is averaged out in the structure that is given."]}, "run_times": {"this_property": ["Our DFT code, r²SCAN single point with density of states (16 atoms, 320 k-points, 2,025-point k-mesh for the density of states, spin-polarised): 4.4 min on 16 vCPUs (Intel Xeon)."]}}